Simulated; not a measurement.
{"film": "Rh", "face": "Rh(111)", "precursor": "RhF6", "co_reactants": ["SiH4"], "about": "A calculated cycle of thermal atomic layer deposition (ALD), in growth on one face of the film itself, so it says nothing of nucleation on another material. Its values are calculated, and use a measurement only where they say so. The precursor and the process may never have been tried, and volatility wasn't calculated. * marks an adsorbed species, (g) a gas and (s) a solid. Formulas show which atoms are joined, and no multiple bonds.", "caveat": "In rev-vdW-DF2's tests of this slab with Cl, CO and an adatom, a finer k-mesh than the energies' moved an energy of adsorption by up to 0.01 eV (0.6%), a wider cell (where the site was the same) by 0.04 eV (2.1%), and more held layers by 0.06 eV (3.0%), where the percentages are of those energies' mean size. The clean slab has no moment in rev-vdW-DF2, but r²SCAN+rVV10 has a magnetic state that is 3 meV an atom lower, which isn't used.", "series": ["Thermal ALD on Rh(111) with SiH4, in which the metal's precursor changes", "Thermal ALD on Rh(111) from RhF6, in which the co-reactant changes", "Thermal ALD from RhF6 and SiH4, in which the film or its face changes"], "conditions": "RhF6 at 10 Pa for 2 s, then SiH4 at 100 Pa for 10 s, each followed by 5 s in vacuum.", "method": {"slab": "The slab was cut from the crystal at rev-vdW-DF2's lattice (a = 3.811 Å), and is 6.6 Å thick, with its lowest 50% of atoms held.", "dft": "Plane-wave PAW DFT in our DFT code. Each adsorbed fragment and each step was calculated alone on a slab about 11 to 14 Å wide. Learned potentials proposed poses and paths, and rev-vdW-DF2 gave the structures and the adsorbates' harmonic vibrations. r²SCAN+rVV10, optB88-vdW and RPBE are single points on those. optB88-vdW is close kin to rev-vdW-DF2, so their agreement shows little. RPBE has no dispersion, and can leave a molecule unbound on those structures, which acts as a false barrier to its landing, so its kinetics means little for bulky precursors. r²SCAN+rVV10 would make this slab a magnet, so for states with a moment it ran without spin, and rev-vdW-DF2's change with spin was added. ", "network": "The steps were listed by rule: the loss of each ligand, the scissions of small fragments, chosen transfers of H and of ligands, and the ways to volatile products. A step outside that list may be faster. A metal complex or silane that any of our cycles doses is taken only in the pose in which it lands, even where a step makes it on the face. Some have a form that is lower by 0.2 to about 2 eV, so such a step can be far too slow.", "rates": "Harmonic transition-state theory, on the adsorbates' own modes less a saddle's lowest, with those under 50 cm⁻¹ raised to that, and ideal gases with their full entropy. There's no tunnelling, and equivalent paths count once. Diffusion and a molecule's landing in its adsorbed state are assumed to have no barrier. An atom joins or leaves a solid, with no barrier, as a bare adatom. On a flat face a lone one usually lies well above the solid, so the last ligand may leave more easily at a real step or island. A metal atom can also do so with one of the face's O, as at a kink, and in a further run with one halogen. Either can give etching, which may or may not be real. Where DFT's layers of a compound film's own elements, or of Al or Zn, gather into islands, atoms also pass straight between those and the solids, which can speed etching as well as growth, though a step's values are a lone adatom's. Other atoms first have to leave theirs.", "simulation": "Our own mean-field rate equations, with 15 sites a nm² and nothing fitted to measurements, ran from the clean face for up to 100 cycles. Residues can go on building up for thousands, so even a growth that isn't marked as still changing may later fall, or stop. By-products never return, one with a metal, Si or B but no C or H leaves no faster than its vapour pressure in that functional allows (where it isn't also a reactant, and the calculated solids and 100 Pa of O2 can make it up; RPBE's is often many powers of ten above the others', and can give false etching), and the face keeps its structure. In a cycle, residues stay on top and block the face, and a solid that their chemical potentials favour is only noted. The precursor was also run by itself, on the steps that all its cycles on this face share, and once more with its metal's carbides, nitrides, oxides and phosphides free to grow and one atomic layer of the film within reach. Any carbon of its own can also become graphite, with no barrier, in a third such run, and in no other. In those three its own O, and its N except on a nitride, are crowded as its other fragments are. No other solid has a surface of its own, so the model can miss the growth of an oxide that ends a real window. The cycles ended sooner only where they repeated exactly, or were very slow to integrate. Any others are marked as still changing if their deposit varied by over 5% plus 0.005 atoms a nm² in the last 30, unless they swing. A swing's mean can depend on the time steps. Si or B that nothing takes up stays adsorbed, so its dose limits itself by assumption. Bare foreign adatoms that are under 1e-20 a site name no solid, unless the face also holds islands of them, or bare carbon chains.", "crowding": "A fragment's binding weakens as in DFT's layers of it, or of one with the same two or more atoms other than H, and steeply beyond the densest, which a small cell can make too sharp for a large ligand. Any other, and NH3, is raised by the layer's spreading pressure times its van der Waals footprint, and if it's volatile by at most its binding. Any attraction in DFT's layers is left out, unless single atoms gather into islands. A gas with a calculated vapour pressure counts as volatile above 1e-4 Pa, a sharp switch that can itself start or stop the growth. Only this cycle's own layers lend their curves, so another cycle on this face may crowd the same fragment differently. A molecule that may lie on top of the layer takes almost no room, so one that evaporates slowly can pile up past a layer. A metal complex's saddle is raised as its reactants are, and any other by the mean of its two sides. There are no hydrogen bonds between unlike species, so NH3 and H2O are hindered too much. In 5678 of our rev-vdW-DF2 calculations of a fragment or a saddle in a layer of another, made after this rule was chosen, the mean rise was 0.52 eV, and 0.80 eV by this rule, whose mean error was 0.50 eV (77% of the rises' mean size). 40% of those layers were of O, CO, Cl or F, and 75% on pure metals. A full layer can jam, since a step's products need their whole size in it, which can give a false lack of growth. Growth can be very sensitive to those sizes: making one residue 7% smaller cut one cycle's a hundredfold, and giving fragments that differ only in H their own sizes, in place of one, moved some onsets by over 200 K, in several functionals alike. The model also assumes that H crowds only H, that bare metal atoms crowd only each other, that a co-reactant's own O, N, halogen, Si, B, Al or Zn species crowd only each other (but for O beside a halide or oxide precursor), and that all the rest crowd each other. In DFT's layers those groups do crowd each other. The assumption stands in for a real layer's defects and for reactions on top of it, so the groups' amounts can add up to more than a real face holds. One further run has a single group."}, "checks_against_measurements": ["This model missed our pass mark against published processes (70% of each outcome right, and temperatures within 50 K, better than guessing their median and 75% in order). So did an earlier version, whose cases guided its changes. It ran at its own doses, on flat faces, and is fitted to no case, but wasn't built blind to any. Growth counted, self-limited or not, at any temperature that the paper tried, unless one foreign solid stayed favoured. The figures are rev-vdW-DF2's. Its new cases are too few for a pass. Of 6 processes that grew the metal, it grew it in 3, but all of those are just old cases with one more dose. In 6 that grew an oxide or a nitride, it grew no metal, but nothing else either. For 7 precursors, its temperatures of decomposition were a mean 219 K from the published ones (42% of the absolute temperature; +162 K with its sign), or 120 K (23%; +40 K) if their carbon can become graphite, against 85 K for guessing their median. Many of the published ones are only upper bounds, and one is disputed. On the old cases, which are no test of the changes, it grew the metal in 19 of the 24 that did (RPBE in 4, and rev-vdW-DF2 in 2 if every adsorbate crowds every other), and wrongly in 3 of the 11 that didn't. It was off by 78 K (16%; +58 K) in 18 lowest reported temperatures of growth, against 47 K for guessing, and by 267 K (50%; +255 K) in 8 of decomposition, or 126 K (24%; +37 K) with graphite, against 86 K. Temperatures outside 50 to 650 °C count as those ends, and without graphite 9 of the 15 precursors didn't decompose below 650 °C. Most of the processes that grew the metal burn the ligands of Ru, Rh or Ir, and none confirms the model's growth from a chloride, or of a silicide or an aluminide.", "Against the tabulated enthalpies of 26 whole reactions of 12 precursors (halides, carbonyls and RuO₄), for each molecule of precursor, the mean absolute error was 1.57 eV (47% of the mean size) in rev-vdW-DF2, 1.59 (47%) in r²SCAN+rVV10, 1.94 (57%) in optB88-vdW and 1.76 (52%) in RPBE. Every one was too far uphill in every method, so the methods' spread doesn't show this error. VASP repeated three of them in all but RPBE, and was a further 0.05 to 0.36 eV uphill (2% to 13% of the error). In rev-vdW-DF2, 93 differences between them of over 0.3 eV (5.1 on average) were 15% off, and 95% had the right sign. So rev-vdW-DF2 missed our pass mark (0.5 eV and 15%). For 3 that burn two precursors' ligands, the mean absolute error was 5.53 eV (8.9% of the mean size) in rev-vdW-DF2, 4.46 (7.1%) in r²SCAN+rVV10, 5.67 (9.1%) in optB88-vdW and 4.88 (7.8%) in RPBE. So rev-vdW-DF2 missed our pass mark (the same).", "Against 15 barriers of small molecules on Ru, Rh, Ir and NiAl, derived from measurements (three are those of functionals that match molecular beams, one of them RPBE), the mean absolute error was 0.41 eV (46% of the mean size) in rev-vdW-DF2, 0.50 (55%) in r²SCAN+rVV10, 0.35 (39%) in optB88-vdW and 0.16 (18%) in RPBE. On average rev-vdW-DF2 put the 7 from the gas 0.56 eV (77%) too low, the 5 splittings on the surface 0.29 eV (31%) too low and the 3 recombinations 0.28 eV (22%) too high. In rev-vdW-DF2, 29 differences between them of over 0.2 eV (0.87 on average) were 58% off, and 86% had the right sign. So rev-vdW-DF2 missed our pass mark (0.2 eV and 25%, with differences under 50% off and 85% right in sign). RPBE met it. Trends between faces are barely tested. No measured case had a halogen, a precursor or a large ligand, or was on Mo or a silicide.", "Against 9 binding energies of H, O and small molecules on Ru, Rh and Ir, derived from measurements, the mean absolute error was 0.33 eV (29% of the mean size) in rev-vdW-DF2, 0.49 (43%) in r²SCAN+rVV10, 0.33 (29%) in optB88-vdW and 0.29 (25%) in RPBE. In rev-vdW-DF2, all of them were too strong. RPBE's error is mostly that of NH₃ and two alkanes, which it binds too weakly or not at all. In rev-vdW-DF2, 7 differences between them of over 0.2 eV (0.61 on average) were 25% off, and 100% had the right sign. So rev-vdW-DF2 missed our pass mark (0.2 eV and 25%, with differences under 50% off and 85% right in sign). Trends between faces are barely tested. No measured case had a halogen, a precursor or a large ligand, or was on Mo or a compound."], "this_network": {"fragments": 27, "steps": {"with a saddle": 22, "with no saddle on their lowest proposed path": 4, "with an estimated top": 2, "dropped, since a fragment of theirs falls apart by itself": 7, "left out for want of a value": 1}, "layers": 5, "left_out": ["RhF6* + H* → RhF5* + HF*"]}, "how_steps_are_given": "Each functional's list is the reaction energy and the barrier (electronic, in eV), and log10 of the rate constant per second at 200, 300 and 400 °C. All are for the bare face, and count from reactants that lie apart, so crowding changes them. A rate is the constant times each reactant's coverage, and a landing's is for one site at its dose's pressure. The bonds and the prefactor are rev-vdW-DF2's, and the prefactor goes with the electronic barrier at 300 °C. The lists of fastest steps rank only scissions, chosen transfers and desorption, and not additions or most other reverse steps, which may be faster.", "cycle": {"simulation": "rev-vdW-DF2's at 250 °C", "outcome": "self-limited growth", "its last cycle's balance for each Rh atom, to two figures, without traces but with side reactions, which an endless supply of gas can make huge": "1.8 RhF6(g) + 2.3 SiH4(g) → Rh(s) + 0.76 RhF4(g) + 1.2 SiF4(g) + 1.1 SiF2(g) + 4.2 H2(g) + 0.63 HF(g)", "doubt": "For its gases to leave at 250 °C, the model's crowding has to weaken their binding: SiF2's by at least 1.0 eV and RhF4's by at least 2.0 eV. On a real face they may stay, or react in another way.", "route": "One closed route along that cycle's net flows, for one unit of Rh. Others run beside it, so its net reaction needn't be the balance.", "net": {"reaction": "RhF6(g) + 3/2 SiH4(g) → Rh(s) + 3/2 SiF4(g) + 3 H2(g)", "electronic energy, and free energy at 200, 300 and 400 °C with each gas at 1 bar, in eV": {"rev-vdW-DF2": [-15.02, -16.08, -16.29, -16.51], "r²SCAN+rVV10": [-15.61, -16.67, -16.88, -17.09], "optB88-vdW": [-14.98, -16.04, -16.25, -16.46], "RPBE": [-14.3, -15.36, -15.57, -15.79]}, "agreement": "The functionals agree on the sign at 300 °C, where they differ by up to 1.31 eV, or 8% of its mean size.", "by_other_methods": {"about": "Enthalpy at 298 K, partly from measurement. The gases and the solid's free atoms are in each method, in Gaussians, with rev-vdW-DF2's vibrations. The atoms condense by their elements' measured enthalpies of sublimation (CRC Handbook, 2000), and a compound forms from its elements in rev-vdW-DF2. It has no spin–orbit coupling, whose lowering of a heavy atom would put deposition further downhill. No rate or simulation uses it. Against the tabulated enthalpies of 12 reductions of gaseous halides and oxides by H₂, the mean absolute error was 0.46 eV (20% of the mean size) in ωB97M-V, 0.55 (23%) in ωB97M(2) and 0.35 (15%) in CCSD(T). So ωB97M-V missed our pass mark (0.5 eV and 15%). On the 26 reactions by which the slabs' methods were checked, the mean absolute error was 0.72 eV (21% of the mean size) in ωB97M-V, 0.85 (25%) in ωB97M(2) and 0.32 (9.4%) in CCSD(T). On the 3 that burn ligands, the mean absolute error was 1.68 eV (2.7% of the mean size) in ωB97M-V, 1.68 (2.7%) in ωB97M(2) and 0.32 (2.1%) in CCSD(T) (on the 1 that gave a value). No scored case had Rh or Ir.", "enthalpy_at_25_°C_eV": {"CCSD(T)": -18.96, "ωB97M-V": -18.61, "ωB97M(2)": -17.74}}}, "doses": [{"dose": "RhF6", "sum": "RhF6(g) + 3/2 Si* → Rh(s) + 3/2 SiF4(g)", "steps": [{"step": "RhF6(g) → RhF6*", "rev-vdW-DF2": [-4.08, 0.0, 3.7, 3.7, 3.7], "r²SCAN+rVV10": [-4.72, 0.0, 3.7, 3.7, 3.7], "optB88-vdW": [-4.31, 0.0, 3.7, 3.7, 3.7], "RPBE": [-3.06, 0.0, 3.7, 3.7, 3.7]}, {"step": "RhF6* → RhF5* + F*", "rev-vdW-DF2": [-1.2, 0.32, 9.7, 10.2, 10.6], "r²SCAN+rVV10": [-1.62, 0.07, 12.3, 12.4, 12.4], "optB88-vdW": [-1.16, 0.3, 9.9, 10.4, 10.8], "RPBE": [-0.67, 0.77, 4.9, 6.2, 7.2], "bonds_at_the_saddle": "Rh–F 2.43 Å", "log10_prefactor": 13.0}, {"step": "RhF5* → RhF4* + F*", "rev-vdW-DF2": [-0.68, 0.43, 9.1, 9.8, 10.4], "r²SCAN+rVV10": [-0.82, 0.48, 8.5, 9.4, 10.0], "optB88-vdW": [-0.74, 0.42, 9.2, 10.0, 10.5], "RPBE": [-0.53, 0.44, 9.0, 9.8, 10.4], "bonds_at_the_saddle": "Rh–F 2.49 Å", "log10_prefactor": 13.7}, {"step": "RhF4* → RhF3* + F*", "rev-vdW-DF2": [0.14, 0.63, 6.8, 7.9, 8.7], "r²SCAN+rVV10": [0.33, 0.85, 4.5, 6.0, 7.1], "optB88-vdW": [0.23, 0.69, 6.1, 7.4, 8.3], "RPBE": [0.0, 0.45, 8.6, 9.5, 10.1], "bonds_at_the_saddle": "Rh–F 2.50 Å", "log10_prefactor": 13.5}, {"step": "RhF3* → RhF2* + F*", "rev-vdW-DF2": [-0.05, 0.5, 7.3, 8.3, 8.9], "r²SCAN+rVV10": [-0.18, 0.47, 7.7, 8.5, 9.1], "optB88-vdW": [-0.08, 0.46, 7.8, 8.6, 9.2], "RPBE": [0.1, 0.57, 6.6, 7.6, 8.4], "bonds_at_the_saddle": "Rh–F 1.99 Å", "log10_prefactor": 12.6}, {"step": "RhF2* → RhF* + F*", "note": "Its lowest proposed path had no saddle. Any further barrier is the height of a pose on that path over the lowest one.", "rev-vdW-DF2": [0.21, 0.4, 9.6, 10.4, 10.9], "r²SCAN+rVV10": [0.34, 0.61, 7.4, 8.5, 9.3], "optB88-vdW": [0.28, 0.46, 9.0, 9.9, 10.4], "RPBE": [0.1, 0.21, 11.7, 12.0, 12.3], "log10_prefactor": 13.9}, {"step": "RhF* → Rh* + F*", "rev-vdW-DF2": [0.64, 0.75, 4.7, 6.1, 7.0], "r²SCAN+rVV10": [0.53, 0.7, 5.2, 6.5, 7.4], "optB88-vdW": [0.6, 0.69, 5.3, 6.6, 7.5], "RPBE": [0.81, 0.83, 3.8, 5.3, 6.4], "bonds_at_the_saddle": "Rh–F 3.62 Å", "log10_prefactor": 12.7}, {"step": "Si* + F* → SiF*", "times": "3/2", "rev-vdW-DF2": [-1.77, 0.16, 11.1, 11.4, 11.6], "r²SCAN+rVV10": [-1.74, 0.34, 9.2, 9.8, 10.3], "optB88-vdW": [-1.76, 0.15, 11.2, 11.5, 11.7], "RPBE": [-1.98, 0.1, 11.7, 11.9, 12.0], "bonds_at_the_saddle": "F–Si 2.54 Å", "log10_prefactor": 12.8}, {"step": "SiF* + F* → SiF2*", "times": "3/2", "rev-vdW-DF2": [-1.06, 0.19, 10.7, 11.0, 11.3], "r²SCAN+rVV10": [-0.97, 0.31, 9.3, 9.9, 10.3], "optB88-vdW": [-1.1, 0.17, 10.9, 11.2, 11.4], "RPBE": [-1.21, 0.13, 11.2, 11.5, 11.7], "bonds_at_the_saddle": "F–Si 2.60 Å", "log10_prefactor": 12.7}, {"step": "SiF2* + F* → SiF3*", "times": "3/2", "rev-vdW-DF2": [-1.01, 0.32, 9.1, 9.6, 10.1], "r²SCAN+rVV10": [-0.95, 0.38, 8.5, 9.2, 9.7], "optB88-vdW": [-1.07, 0.31, 9.2, 9.7, 10.1], "RPBE": [-1.19, 0.3, 9.3, 9.8, 10.2], "bonds_at_the_saddle": "F–Si 2.49 Å", "log10_prefactor": 12.5}, {"step": "SiF3* + F* → SiF4*", "times": "3/2", "note": "Its top is the highest of several saddles.", "rev-vdW-DF2": [-0.53, 0.3, 9.0, 9.6, 10.0], "r²SCAN+rVV10": [-0.37, 0.32, 8.8, 9.4, 9.8], "optB88-vdW": [-0.56, 0.31, 9.0, 9.5, 9.9], "RPBE": [-0.89, 0.42, 7.7, 8.5, 9.1], "bonds_at_the_saddle": "F–Si 2.34 Å", "log10_prefactor": 12.2}, {"step": "SiF4* → SiF4(g)", "times": "3/2", "rev-vdW-DF2": [0.22, 0.22, 13.0, 13.1, 13.1], "r²SCAN+rVV10": [0.35, 0.35, 11.6, 12.1, 12.3], "optB88-vdW": [0.31, 0.31, 12.0, 12.4, 12.6], "RPBE": [-0.13, 0.0, 13.0, 13.1, 13.1], "log10_prefactor": 15.0}, {"step": "Rh* → Rh(s)", "reaction_energy_eV": {"rev-vdW-DF2": -1.55, "r²SCAN+rVV10": -1.62, "optB88-vdW": -1.47, "RPBE": -1.36}}]}, {"dose": "SiH4", "sum": "3/2 SiH4(g) → 3 H2(g) + 3/2 Si*", "steps": [{"step": "SiH4(g) → SiH* + 3 H*", "times": "3/2", "note": "No minimum was found for SiH4*, whose pieces stand for it.", "rev-vdW-DF2": [-3.41, 0.0, 5.2, 5.1, 5.1], "r²SCAN+rVV10": [-3.91, 0.0, 5.2, 5.1, 5.1], "optB88-vdW": [-3.11, 0.0, 5.2, 5.1, 5.1], "RPBE": [-2.52, 0.0, 5.2, 5.1, 5.1]}, {"step": "SiH* → Si* + H*", "times": "3/2", "rev-vdW-DF2": [-0.16, 0.56, 7.4, 8.4, 9.1], "r²SCAN+rVV10": [-0.17, 0.59, 7.1, 8.2, 8.9], "optB88-vdW": [-0.1, 0.58, 7.2, 8.2, 9.0], "RPBE": [-0.03, 0.62, 6.8, 7.9, 8.7], "bonds_at_the_saddle": "Si–H 1.55 Å", "log10_prefactor": 13.3}, {"step": "2 H* → H2*, with no saddle by assumption", "times": "3", "note": "Many starts of H2* fell apart as they relaxed on the learned potential PET-MAD, so the simulation lets it split and rejoin with no saddle, beside any path that has one. DFT didn't test that.", "reaction_energy_eV": {"rev-vdW-DF2": 0.57, "r²SCAN+rVV10": 0.62, "optB88-vdW": 0.53, "RPBE": 0.53}}, {"step": "H2* → H2(g)", "times": "3", "rev-vdW-DF2": [0.47, 0.47, 9.4, 10.2, 10.7], "r²SCAN+rVV10": [0.65, 0.65, 7.4, 8.6, 9.3], "optB88-vdW": [0.39, 0.39, 10.3, 10.9, 11.3], "RPBE": [0.22, 0.22, 12.0, 12.3, 12.6], "log10_prefactor": 14.3}]}]}, "competing_reactions": {"fastest_steps_of_each_reactant_and_ligand": {"RhF6*": [{"step": "RhF6* + Si* → RhF5* + SiF*", "rev-vdW-DF2": [-2.97, 0.0, 13.0, 12.9, 12.8], "r²SCAN+rVV10": [-3.36, 0.0, 12.6, 12.6, 12.6], "optB88-vdW": [-2.92, 0.0, 13.0, 13.1, 13.0], "RPBE": [-2.65, 0.11, 11.3, 11.5, 11.6], "bonds_at_the_saddle": "Rh–F 1.93 Å, F–Si 2.71 Å", "log10_prefactor": 12.9}, {"step": "RhF6* → RhF5* + F*", "values": "as above"}, {"step": "RhF6* → RhF6(g)", "rev-vdW-DF2": [4.08, 4.08, -26.9, -19.5, -14.4], "r²SCAN+rVV10": [4.72, 4.72, -33.8, -25.2, -19.2], "optB88-vdW": [4.31, 4.31, -29.3, -21.5, -16.0], "RPBE": [3.06, 3.06, -16.1, -10.6, -6.7], "log10_prefactor": 16.3}]}, "the_precursor_alone": {"about": "One dose and purge of the precursor on the clean face at 400 °C, in rev-vdW-DF2's simulation.", "gases_given_off_less_taken_up_per_nm2": {"RhF6(g)": -11, "RhF5(g)": 5.4, "RhF4(g)": 4.5, "F2(g)": 2.7, "F(g)": 0.16}, "left_on_each_nm2": {"F*": 14}, "doubt": "For its gases to leave at 400 °C, the model's crowding has to weaken their binding: RhF5's by at least 2.1 eV, RhF4's by at least 1.4 eV and F2's by at least 3.0 eV. On a real face they may stay, or react in another way.", "one_of_its_routes": "RhF6(g) → RhF5(g) + F*", "steps": [{"step": "RhF6(g) → RhF6*", "values": "as above"}, {"step": "RhF6* → RhF5* + F*", "values": "as above"}, {"step": "RhF5* → RhF5(g)", "rev-vdW-DF2": [4.71, 4.71, -31.2, -22.6, -16.6], "r²SCAN+rVV10": [5.53, 5.53, -40.0, -29.8, -22.8], "optB88-vdW": [4.84, 4.84, -32.6, -23.8, -17.6], "RPBE": [3.22, 3.22, -15.3, -9.5, -5.4], "log10_prefactor": 18.8}]}, "by_thermodynamics": {"about": "Each reactant's most favourable overall reaction by itself or with the film, whatever its rate, among the calculated solids and this network's gases, by rev-vdW-DF2's free energy at 300 °C.", "RhF6": {"reaction": "Rh(s) + RhF6(g) → 2 RhF3(s)", "electronic energy, and free energy at 200, 300 and 400 °C with each gas at 1 bar, in eV": {"rev-vdW-DF2": [-3.86, -2.72, -2.49, -2.27], "r²SCAN+rVV10": [-5.12, -3.97, -3.75, -3.53], "optB88-vdW": [-4.48, -3.33, -3.11, -2.88], "RPBE": [-2.43, -1.28, -1.06, -0.84]}, "agreement": "The functionals agree on the sign at 300 °C, where they differ by up to 2.69 eV, or 103% of its mean size."}, "SiH4": {"reaction": "2 Rh(s) + SiH4(g) → Rh2Si(s) + 2 H2(g)", "electronic energy, and free energy at 200, 300 and 400 °C with each gas at 1 bar, in eV": {"rev-vdW-DF2": [-2.31, -2.84, -2.94, -3.04], "r²SCAN+rVV10": [-2.44, -2.97, -3.07, -3.17], "optB88-vdW": [-2.1, -2.63, -2.73, -2.83], "RPBE": [-2.12, -2.65, -2.75, -2.85]}, "agreement": "The functionals agree on the sign at 300 °C, where they differ by up to 0.34 eV, or 12% of its mean size."}}, "decomposition_in_the_gas": {"method": "Single points in Gaussian bases in our DFT code, on PBE0-D3(BJ) structures, for the single steps that a search with the learned potential OrbMol-v2 found likeliest. Saddles have transition-state theory's rates, and bonds that break without one a ceiling, from rejoining at every collision. The rates are for 10 Pa of the vapour in 100 Pa of N2, and are forward ones alone, so less is lost where the products rejoin. Surfaces, chains and routes of several steps aren't counted, and can be far faster. Against 5 measured rates of silanes' and aluminium alkyls' eliminations at high pressure, the rates were off by a mean factor of 18.1 in ωB97M-V, 19.8 in PBE0-D3(BJ) and 86.0 in r²SCAN-D4. As free-energy barriers, in ωB97M-V, 8 differences between them of over 0.2 eV (0.68 on average) were 29% off, and 100% had the right sign. So ωB97M-V missed our pass mark (tenfold, with differences under 50% off and 85% right in sign). No transition metal's rate was checked, nor the slowing at low pressure. These rates aren't in the simulation.", "RhF6": {"fastest_at_400_°C": "RhF6 → RhF5 + F", "doubts": ["The total lacks RhF6 → RhF4 + F2, which has no rate but may be faster."], "log10 of a ceiling on the calculated channels' forward rate per second at 200, 300 and 400 °C": {"ωB97M-V": [-1.2, 1.2, 2.8], "PBE0-D3(BJ)": [-3.8, -0.8, 1.2], "r²SCAN-D4": [-11.2, -6.3, -3.1], "ωB97M(2)": [-4.0, -0.9, 1.1], "CCSD(T)": [-1.9, 0.7, 2.3]}}, "SiH4": {"fastest_at_400_°C": "SiH4 → SiH2 + H2", "doubts": ["This molecule is one of the check's. At 837 °C and high pressure, ωB97M-V's rate for single molecules is 7.4 times too slow."], "log10 of the calculated channels' forward rate per second at 200, 300 and 400 °C": {"ωB97M-V": [-13.9, -9.4, -6.3], "PBE0-D3(BJ)": [-14.8, -10.2, -6.9], "r²SCAN-D4": [-15.2, -10.5, -7.2], "ωB97M(2)": [-14.9, -10.2, -7.0], "CCSD(T)": [-14.4, -9.8, -6.7]}}}}, "simulated_growth": {"about": "Simulated every 25 °C. Growth is the metal's atoms a nm² in the last cycle, and counts from 0.15. It's unlimited, as in chemical vapour deposition, if it's over 30 or if a dose of the precursor by itself still deposits over a quarter as much after 200 to 1,900 s of it, on the shared steps, which lack any traps or routes that this cycle's add. That deposit may then still be changing, by tenfold or more. What one reactant deposits otherwise is named at about that share, and etching is a net loss of the metal. Such rates assume an endless supply of gas. Self-limited growth needn't be saturated, since the cycle may clear the residues that stop a reactant by itself. A window is where growth is self-limited, the metal's share of the deposit is within 9 at.% of the film's, the precursor doesn't go on depositing with its residues, and no foreign solid is named. One is named only if it's favoured at the end of every dose (in unlimited growth, of the precursor's), among the elements and the incomplete set of compounds, nearly all binary, that were calculated. The face also has to hold over one atom a nm² of each of its foreign elements, even if only in whole ligands, so a solid may be favoured within a window too. Of several, the one that gains most for each of its atoms is named, though another may be more stable. Where the cycles swing, and no solid passes that test in all of them, one that passes it in over half of them is named. All four functionals put every checked deposition from a halide, a carbonyl or RuO4 too far uphill, by about half of its enthalpy's mean size, so a lack of growth, or etching, may be false even where they agree.", "doubt": "RhF4 or RhF5 leaves as fast as its vapour pressure in the model allows at 75 to 125 °C in rev-vdW-DF2; 150 to 225 °C in r²SCAN+rVV10; 125 to 200 °C in optB88-vdW. That rate is an upper bound, and the pressure can be several powers of ten off, so any etching, onset or end of growth there is unsure. Near or below the simulated amounts of F*, DFT's layers rebuild the face or react, so their saturation is unsure, and a real face may go on reacting.", "rev-vdW-DF2": {"outcomes": {"50 to 75 °C": "self-limited growth, with solid RhSi favoured", "100 to 650 °C": "self-limited growth"}, "°C": [100, 150, 200, 250, 300, 350, 400], "Rh in a cycle": [7.5, 4.1, 7.1, 8.3, 8.6, 8.7, 8.9], "Rh from the precursor alone": [0, 0, 0, 0, 0, 0, 0]}, "r²SCAN+rVV10": {"outcomes": {"50 to 75 °C": "no growth of Rh, with solid Rh3Si4 favoured", "100 to 150 °C": "self-limited growth, with solid RhSi favoured", "175 °C": "self-limited growth, with solid Si favoured", "200 to 650 °C": "self-limited growth"}, "°C": [100, 150, 200, 250, 300, 350, 400], "Rh in a cycle": [3.5, 3.8, 6.3, 8.8, 9.1, 9.3, 9.3], "Rh from the precursor alone": [0, 0, 0, 0, 0, 0, 0], "at_75_°C_where_the_cycles_give_no_growth": {"left_on_each_nm2": {"Si*": 16, "RhF5*": 3.5, "H*": 2.6, "RhF4*": 0.11}}}, "optB88-vdW": {"outcomes": {"50 to 100 °C": "self-limited growth, with solid RhSi favoured", "125 to 650 °C": "self-limited growth"}, "°C": [100, 150, 200, 250, 300, 350, 400], "Rh in a cycle": [4.6, 10, 7.7, 8.2, 8.4, 8.5, 8.6], "Rh from the precursor alone": [0, 0, 0, 0, 0, 0, 0]}, "RPBE": {"outcomes": {"50 °C": "no growth of Rh", "75 to 475 °C": "self-limited growth", "500 to 650 °C": "etching"}, "°C": [100, 150, 200, 250, 300, 350, 400], "Rh in a cycle": [1.5, 2.0, 3.2, 6.7, 7.9, 6.6, 6.3], "Rh from the precursor alone": [0, 0, 0, 0, 0, -1.6, -1.9], "at_50_°C_where_the_cycles_give_no_growth": {"left_on_each_nm2": {"Si*": 16}, "most_limiting_step": "RhF3* → RhF2* + F*, in the dose and purge of RhF6. Its barrier on the bare face is 0.57 eV. Made ten times faster both ways, it raises the growth a few cycles later from 0.12 to 0.88, the most of 28 tried that pile up no residue. Over the last 20 of 200 more cycles the mean growth is 0.88 with that haste, and 0.12 without."}}, "rev-vdW-DF2, if every adsorbate crowds every other": {"50 to 75 °C": "no growth of Rh, with solid Rh5Si3 favoured", "100 °C": "no growth of Rh", "125 °C": "self-limited growth", "150 °C": "no growth of Rh, with solid Rh3Si4 favoured", "175 to 325 °C": "no growth of Rh, with solid RhF3 favoured", "350 to 650 °C": "no growth of Rh, with solid RhSi favoured"}, "rev-vdW-DF2, if a metal atom can join or leave the film with one halogen, as at a kink": {"50 °C": "self-limited growth, with solid RhSi favoured", "75 to 450 °C": "self-limited growth", "475 to 650 °C": "etching"}}, "one_simulated_cycle": {"about": "Cycle 3 of rev-vdW-DF2's simulation at 250 °C, on each nm². Only the largest amounts are given.", "doses": [{"dose": "RhF6", "gases_given_off_less_taken_up": {"RhF6(g)": -15, "SiF2(g)": 8.8, "SiF4(g)": 7.7, "RhF4(g)": 6.3, "RhF5(g)": 0.29}, "left_after_its_purge": {"F*": 14}}, {"dose": "SiH4", "gases_given_off_less_taken_up": {"H2(g)": 35, "SiH4(g)": -19, "HF(g)": 5.3, "SiF4(g)": 2.1, "SiHF3(g)": 0.28, "SiF2(g)": 0.085, "SiH3F(g)": 0.026}, "left_after_its_purge": {"Si*": 16}}]}, "simulated_window_up_to_400_°C": {"rev-vdW-DF2": "100 to 400 °C", "r²SCAN+rVV10": "200 to 400 °C", "optB88-vdW": "125 to 400 °C", "RPBE": "75 to 400 °C", "agreement": "All have one, and share 200 to 400 °C.", "rev-vdW-DF2, if every adsorbate crowds every other": "125 °C", "rev-vdW-DF2, if the steps whose tops weren't found have no barrier": "100 to 400 °C", "rev-vdW-DF2, if a metal atom can join or leave the film with one halogen, as at a kink": "75 to 400 °C", "caveat": "Within rev-vdW-DF2's window, a long dose of the precursor by itself favours solid RhF3. It might go on decomposing on that solid, which the model can't show, so a real window may end far lower.", "solids_within_a_cycle": "At 250 °C rev-vdW-DF2 favours solid RhF3 after RhF6, by 0.69 eV an atom; and Si after SiH4, by 2.38 eV an atom. The model keeps such atoms on top, for another dose to remove, so a real film may be less pure, or that solid.", "self-limited growth, without the window's other conditions": {"rev-vdW-DF2": "50 to 400 °C", "r²SCAN+rVV10": "100 to 400 °C", "optB88-vdW": "50 to 400 °C", "RPBE": "75 to 400 °C"}}}